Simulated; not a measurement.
{"formula": "Cs2CdZnP2", "space_group": "Ibam", "property": "electric field gradients and quadrupole couplings", "method": {"name": "r²SCAN+rVV10", "program": "dft", "known_error": "In our tests on 74 crystals, 83 quadrupole couplings of various elements lay typically 10% from the measured ones, and within 25% four times in five, though small ones can be far off."}, "notes": ["The gradients are for atoms at rest. Vzz is the tensor's principal value of largest size. A coupling is the size of eQVzz/h, for the isotope's tabulated quadrupole moment Q (Stone, IAEA, INDC(NDS)-0833, 2021)."], "caution": "The crystal's structure or ground state is in some doubt; see the notes after the results.", "values": {"sites": {"Cs": {"Vzz_1e21_V_per_m2": 1.2, "asymmetry": 0.26, "isotope": "133Cs", "quadrupole_coupling_size_MHz": 0.099, "highest_NQR_line_MHz": 0.021}, "Cd": {"Vzz_1e21_V_per_m2": 2.61, "asymmetry": 0.61}, "Zn": {"Vzz_1e21_V_per_m2": 0.58, "asymmetry": 0.14, "Vzz_axis": "along a", "isotope": "67Zn", "quadrupole_coupling_size_MHz": 1.71, "highest_NQR_line_MHz": 0.51}, "P": {"Vzz_1e21_V_per_m2": -1.39, "asymmetry": 0.79}}}, "structure": {"cell": {"a": 6.212, "b": 17.094, "c": 6.189}, "sites": [["Cs", "8j", 0.2424, 0.1761, 0], ["Cd", "4a", 0, 0, 0.25], ["Zn", "4b", 0.5, 0, 0.25], ["P", "8j", 0.2275, 0.4167, 0]], "relaxed_in": "r²SCAN+rVV10", "starting_structure": "a calculated one from the Alexandria database"}, "ground_state": {"method": "r²SCAN+rVV10", "program": "dft", "energy_above_hull_meV_per_atom": 23, "magnetic_order": "none"}, "notes_on_the_results": {"notes": ["The remaining notes are on the crystal's structure and ground state.", "In r²SCAN+rVV10, a gap as narrow as this crystal's is often half the real one, or less."]}, "run_times": {"this_property": ["r²SCAN+rVV10 single point with electric field gradients (12 atoms, 120 k-points): 41 s on 4 vCPUs (Intel Xeon)."]}}